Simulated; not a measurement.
{"formula": "Ba2ZnSb2", "space_group": "Cmc2_1", "property": "band gap under pressure", "method": {"name": "r²SCAN+rVV10, from cells of slightly less and more volume with the shape and atoms relaxed, at 0 K", "program": "dft", "known_error": "In our tests of r²SCAN on nine mostly stiff crystals without moments, the gap's dE/d ln V was on average 1.0 eV from the measured one and its dE/dP 7 meV per GPa, though a soft crystal's error per GPa can be many times that."}, "notes": ["The slopes leave out spin–orbit coupling, which can change them.", "The remaining notes are on the crystal's structure and ground state.", "Without spin–orbit coupling, a narrow gap in r²SCAN+rVV10 of a compound of Sb, Te, Hg or Tl can be too wide as well as too narrow.", "With spin–orbit coupling a gap in r²SCAN+rVV10 is usually too narrow, so it needn't be nearer the real one than the gap without."], "values": {"gap_slope_with_pressure_meV_per_GPa": null, "gap_slope_with_log_volume_eV": null, "least_direct_gap_slope_with_log_volume_eV": -1.6, "hydrostatic_bulk_modulus_GPa": 33.9}, "structure": {"cell": {"a": 4.772, "b": 17.942, "c": 8.403}, "sites": [["Ba", "4a", 0, 0.0328, 0], ["Ba", "4a", 0, 0.2096, 0.3168], ["Zn", "4a", 0, 0.4134, 0.1423], ["Sb", "4a", 0, 0.1607, 0.7083], ["Sb", "4a", 0, 0.4373, 0.7944]], "relaxed_in": "r²SCAN+rVV10", "starting_structure": "a calculated one from the Alexandria database"}, "ground_state": {"method": "r²SCAN+rVV10", "program": "dft", "energy_above_hull_meV_per_atom": 61, "band_gap_eV": 0.55, "band_gap_with_spin_orbit_eV": 0.45, "magnetic_order": "none"}, "notes_on_the_results": {"notes": ["With 2% less and more volume (steps of 0.02 in ln V), and the shape and atoms relaxed, the pressure changes by +0.71 and −0.65 GPa, which is a bulk modulus of 33.9 GPa. Each 1% of volume changes a by 0.20%, b by 0.31% and c by 0.49%.", "The r²SCAN+rVV10 gap changes by +2 meV when squeezed and by −33 meV when stretched. Those make no single slope, as the bottom of the conduction bands moves to another k-point when squeezed. The squeezed side alone gives a dE/d ln V of −0.11 eV and the stretched side −1.65, and neither counts as a result.", "The least direct gap changes by +31 meV when squeezed and by −33 meV when stretched, so its dE/d ln V is −1.60 eV and its dE/dP is 47.2 meV per GPa.", "The remaining notes are on the crystal's structure and ground state.", "The crystal lies 61 meV per atom above another structure of this formula, a measured one (COD 4315626) in space group Ibam."]}, "run_times": {"this_property": ["r²SCAN+rVV10 relaxation in a fixed cell, 8 runs (10 atoms, 144 k-points): from 13 s (3 steps) to 26 s (4 steps) on 16 vCPUs (AMD EPYC), summing to 2.6 min.", "r²SCAN+rVV10 single point with band energies, 3 runs (10 atoms, 80 k-points, bands at 17 k-points): 41 to 42 s each on 4 vCPUs (Intel Xeon), summing to 2.1 min.", "Together these used 50 vCPU-minutes."]}}